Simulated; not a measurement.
{"material": "amorphous Ge₃₃Sb₁₉Te₄₈", "family": "selector and phase-change alloys", "design": {"base": "Te", "second": "Ge", "second_percent": 33, "third": "Sb", "third_percent": 19, "fourth": null, "fourth_percent": 0}, "nominal_atomic_percent": {"Ge": 33.0, "Sb": 19.0, "Te": 48.0}, "method": "One cell of this glass, which learned potentials quenched from the melt and DFT then relaxed. One cell's values scatter about the glass's. The melts were cooled under a load, which was chosen to bring six trial glasses near their measured densities. So fast a quench leaves more disorder than a real glass has, and the composition may really crystallise or unmix. VASP then calculated the cells in r²SCAN+rVV10 at one k-point, without spin. A cell counts as relaxed if no force is over 0.15 eV/Å. A learned potential proposes how the ions follow a strain or a field, and directions in which it slides are pinned. That can leave one cell's modulus a fifth too high. The moduli are Voigt's averages, an upper bound. Neighbours are counted within 0.4 Å of the sum of their covalent radii but not across four-membered rings, and their means are over the atoms. The mean bond length averages each kind of bond's median. The formation energy is from the elements' crystals and molecules, whose runs had their own cutoff and k-meshes, with no correction. The electrons' responses are plain r²SCAN's. The spectrum is of independent electrons on a finer mesh, with the empty bands raised by HSE06's shift. Tauc's line is fitted where α is 100,000 to 400,000 per cm. The index is at 1550 nm, from that spectrum alone. The index leaves out the defects' absorption, below the Tauc gap or under 0.25 eV in r²SCAN. A nearly gapless cell's index can be a fifth from the others'.", "check_against_measurements": {"summary": "Against measurements on chalcogenide films and glasses, this method's mean error, and its root-mean-square error in a change, were: density 3% low and 4% (32 cases, and 1 with no value); Young's modulus 14% low and 20% (32 cases); index 7% high and 11% (18 cases); dielectric constant κ 4% high and 24% (8 cases, and 2 with no value); Tauc gap 22% low and 29% (27 cases). Over amorphous materials of all sorts, they were 1% high and 2% for 50 bond lengths, and 1% high and 13% for 53 coordination numbers. Between like materials the Tauc gap did no better than predicting no change. There were too few cases to judge dielectric constant κ. No formation energy or thermal conductivity was compared.", "properties": {"density": {"bar": "met", "least_change_taken_as_resolved": "10%"}, "Young's modulus": {"bar": "missed, with an error in a change of 20%, against a bar of 13% and 44% for predicting no change", "least_change_taken_as_resolved": "22%"}, "refractive index": {"bar": "missed, with an error in a change of 11%, against a bar of 3.5% and 22% for predicting no change", "least_change_taken_as_resolved": "13%"}, "mean bond length": {"bar": "missed, with an error in a change of 2.7% among films, against a bar of 2% and 22% for predicting no change", "least_change_taken_as_resolved": "4%"}, "mean coordination number": {"bar": "missed, with an error in a change of 13% (15% among films), against a bar of 10% and 69% for predicting no change", "least_change_taken_as_resolved": "17%"}}, "failed": {"Tauc gap, between like materials": "an error in a change of 29%, against a bar of 9% and 24% for predicting no change"}}, "atoms_in_the_cell": {"Ge": 34, "Sb": 20, "Te": 50}, "density_g_per_cm3": 5.597, "youngs_modulus_gpa": 24.577, "mean_coordination": 2.846, "mean_bond_length_angstrom": 2.742, "formation_energy_ev_per_atom": 0.064, "static_dielectric_constant": 32.074, "refractive_index": 4.877, "tauc_gap_ev": 0.507, "bulk_modulus_gpa": 21.141, "shear_modulus_gpa": 9.408, "electronic_dielectric_constant": 18.458, "hse06_gap_between_levels_at_gamma_ev": 0.718, "failures": [], "structure_from_the_learned_potential": {"cubic_cell_side_angstrom": 14.929, "positions_angstrom": {"Ge": [[5.656, 3.205, 6.842], [4.264, 7.932, 0.292], [1.609, 13.762, 14.584], [13.083, 10.484, 2.89], [7.0, 5.476, 9.907], [1.183, 4.269, 12.277], [1.325, 12.705, 9.955], [7.114, 4.674, 0.404], [2.495, 10.983, 6.624], [4.219, 2.557, 0.285], [4.724, 14.05, 8.108], [10.42, 8.183, 1.327], [12.669, 5.447, 14.171], [5.499, 6.147, 1.547], [4.814, 11.854, 6.974], [7.479, 4.439, 5.55], [11.989, 3.893, 6.246], [3.874, 2.828, 3.813], [2.322, 14.396, 8.442], [3.152, 0.332, 1.22], [4.235, 8.979, 3.663], [10.483, 4.465, 2.061], [12.21, 11.55, 10.747], [12.845, 4.855, 9.947], [9.408, 5.564, 0.016], [10.244, 2.062, 2.969], [5.603, 11.028, 2.604], [7.553, 9.633, 14.139], [13.342, 6.704, 3.173], [5.503, 7.762, 7.177], [8.183, 11.851, 7.304], [7.774, 0.599, 0.177], [10.37, 2.041, 9.813], [14.67, 12.429, 2.937]], "Sb": [[12.228, 11.076, 6.721], [5.028, 8.585, 11.414], [14.437, 7.768, 11.711], [4.243, 0.649, 12.015], [10.116, 3.509, 13.325], [5.625, 3.911, 13.225], [12.579, 10.873, 13.324], [9.719, 9.327, 9.337], [0.267, 12.268, 5.64], [13.817, 0.637, 11.441], [9.628, 12.165, 10.329], [13.684, 14.767, 1.929], [8.509, 0.265, 4.114], [8.273, 0.94, 8.464], [1.656, 11.533, 1.233], [14.45, 6.795, 7.117], [12.597, 9.457, 9.175], [11.015, 13.348, 1.428], [10.995, 13.723, 4.358], [1.041, 3.028, 7.384]], "Te": [[4.983, 10.37, 14.434], [0.413, 10.258, 12.687], [6.123, 2.966, 9.402], [2.328, 8.222, 2.001], [11.738, 8.204, 12.418], [7.712, 8.651, 1.597], [10.564, 6.644, 3.65], [10.791, 1.192, 0.545], [1.743, 10.294, 9.058], [9.355, 2.632, 6.34], [3.271, 4.634, 1.751], [7.566, 7.696, 12.334], [8.024, 6.23, 7.516], [6.181, 13.91, 10.216], [2.025, 1.619, 9.822], [4.435, 6.595, 9.418], [1.966, 2.01, 13.692], [11.704, 6.3, 7.564], [13.715, 13.321, 9.471], [5.417, 14.202, 14.267], [6.057, 10.123, 8.521], [3.34, 4.347, 6.147], [7.708, 2.059, 12.645], [10.99, 0.347, 11.755], [2.821, 8.533, 5.876], [9.98, 4.566, 10.658], [13.601, 8.654, 1.121], [10.49, 10.541, 2.885], [9.152, 11.533, 13.45], [0.768, 5.241, 9.222], [9.652, 9.739, 6.484], [1.428, 14.883, 6.039], [12.762, 2.45, 8.545], [3.485, 6.814, 13.01], [2.788, 13.054, 12.245], [6.918, 2.51, 1.95], [13.119, 4.28, 1.644], [7.954, 13.338, 1.959], [13.8, 9.233, 5.101], [3.485, 12.827, 2.94], [10.439, 13.686, 7.824], [5.501, 0.677, 6.107], [14.759, 4.819, 5.133], [0.325, 6.255, 14.088], [1.521, 1.738, 3.072], [12.531, 1.211, 4.324], [6.521, 12.2, 5.024], [5.831, 6.868, 4.037], [13.982, 13.848, 13.824], [13.535, 3.459, 12.438]]}}, "structure_relaxed_by_dft": {"cubic_cell_side_angstrom": 14.96, "positions_angstrom": {"Ge": [[5.713, 3.177, 6.755], [4.165, 8.072, 0.215], [1.812, 14.026, 14.398], [13.08, 10.439, 2.976], [6.909, 5.528, 9.847], [1.035, 4.32, 12.426], [1.414, 12.717, 9.73], [7.083, 4.79, 0.304], [2.556, 11.003, 6.496], [3.973, 2.518, 0.206], [4.916, 13.983, 8.061], [10.318, 8.111, 1.525], [12.639, 5.498, 14.538], [5.435, 6.254, 1.45], [4.946, 11.757, 6.935], [7.488, 4.586, 5.422], [12.097, 3.808, 6.141], [3.85, 2.868, 3.754], [2.513, 14.437, 8.378], [2.588, 0.632, 1.499], [4.282, 9.22, 3.65], [10.219, 4.53, 1.955], [12.49, 11.426, 10.897], [12.813, 4.808, 9.874], [9.387, 5.649, 14.733], [9.506, 2.177, 2.522], [5.685, 11.494, 2.715], [7.431, 9.793, 14.01], [12.939, 6.586, 3.509], [5.422, 7.803, 7.164], [8.522, 12.14, 7.955], [7.658, 0.432, 14.876], [10.403, 2.068, 9.751], [14.83, 12.303, 2.949]], "Sb": [[12.353, 10.991, 7.072], [4.817, 8.747, 11.316], [14.519, 7.675, 12.039], [4.437, 0.259, 11.778], [9.956, 3.42, 13.251], [5.429, 4.002, 13.272], [12.988, 11.093, 13.542], [10.378, 8.599, 9.977], [0.338, 12.411, 5.677], [13.781, 0.727, 11.515], [9.786, 11.397, 10.574], [13.893, 14.722, 2.253], [8.527, 0.094, 4.022], [8.434, 1.021, 8.216], [1.898, 11.833, 1.21], [14.588, 6.872, 7.153], [13.111, 9.319, 9.363], [11.373, 13.505, 1.437], [10.926, 13.527, 4.361], [1.022, 2.956, 7.178]], "Te": [[4.878, 10.526, 14.434], [0.627, 10.142, 12.921], [6.09, 3.038, 9.326], [2.35, 8.346, 2.03], [11.796, 8.215, 12.759], [7.673, 9.013, 1.512], [9.957, 6.403, 3.763], [10.781, 1.175, 0.442], [1.799, 10.292, 8.933], [9.495, 2.76, 6.088], [3.249, 4.694, 1.76], [7.387, 7.821, 12.242], [7.973, 6.286, 7.477], [6.493, 13.913, 10.145], [1.984, 1.706, 9.596], [4.331, 6.668, 9.41], [1.735, 2.075, 13.742], [11.804, 6.222, 7.468], [13.799, 13.386, 9.588], [5.224, 14.208, 14.266], [6.029, 10.035, 8.625], [3.388, 4.32, 6.096], [7.445, 2.185, 12.498], [10.976, 0.28, 11.623], [2.765, 8.549, 5.754], [9.895, 4.573, 10.623], [13.644, 8.388, 1.454], [10.465, 10.455, 2.87], [9.142, 11.718, 13.322], [0.693, 5.062, 9.148], [9.78, 9.826, 7.111], [1.801, 14.879, 5.929], [12.763, 2.39, 8.491], [3.297, 6.925, 12.996], [2.914, 12.787, 11.871], [6.939, 2.485, 1.715], [12.874, 4.216, 1.983], [7.842, 13.334, 1.857], [13.797, 9.344, 5.269], [3.573, 13.338, 2.979], [10.491, 14.018, 7.606], [5.702, 0.575, 6.069], [0.19, 5.35, 4.894], [0.321, 6.136, 14.403], [1.296, 2.142, 3.282], [12.918, 0.479, 4.85], [6.87, 11.859, 5.193], [5.905, 7.035, 3.889], [14.052, 13.93, 13.865], [13.34, 3.537, 12.582]]}}, "run_times": ["melt and quench on a learned NEP in LAMMPS, and an anneal on PET-MAD-S 1.6, 6 runs (96 to 104 atoms): 903 to 1,250 s each on 4 vCPUs (AMD EPYC, Intel Xeon).", "r²SCAN+rVV10 relaxation in VASP, 6 runs (96 to 104 atoms): 603 to 1,958 s each on 16 vCPUs (AMD EPYC, Intel Xeon).", "r²SCAN response to a field in VASP, with no result: 3,878 s on 16 vCPUs (Intel Xeon).", "r²SCAN+rVV10 elastic constants in VASP, 6 runs (96 to 104 atoms): 689 to 1,655 s each on 16 vCPUs (AMD EPYC, Intel Xeon).", "HSE06 levels in VASP, 4 runs (96 to 104 atoms): 128 to 210 s each on 16 vCPUs (AMD EPYC, Intel Xeon).", "r²SCAN optical spectrum in VASP, 4 runs (96 to 104 atoms): 410 to 841 s each on 16 vCPUs (AMD EPYC, Intel Xeon).", "r²SCAN response to a field in VASP, 3 runs (96 to 104 atoms): 1,737 to 5,728 s each on 16 vCPUs (AMD EPYC, Intel Xeon).", "r²SCAN+rVV10 force constants in VASP, 3 runs (96 to 104 atoms): 506 to 876 s each on 16 vCPUs (AMD EPYC, Intel Xeon)."]}